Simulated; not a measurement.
{"formula": "SrSiO3", "space_group": "C2/c", "property": "point defect", "of": {"defect": "Fe on Sr's site", "site": ["Sr", "4c", 0.25, 0.25, 0]}, "method": {"name": "r²SCAN supercell at one k-point, searched from several starting structures in PBEsol, corrected for its size, and set against HSE06's band edges", "program": "VASP 6.6.1, with our DFT code for the band edges and the permittivity, and pydefect 0.10.1 for the correction", "known_error": "Twenty-nine levels of Ti to Cu, nearly all in tetrahedral semiconductors, were 0.2 eV from measured ones on average, but both in gaps of over 3.5 eV were 0.8 too high; formation energies were 0.5 eV off for Schottky and Frenkel pairs, nearly all in halides, and a like calculation of neutral oxygen vacancies was 0.8 eV off."}, "notes": ["An electron that might trap itself beside it wasn't sought. Places off the site weren't searched at a charge of 0, and so small an ion may lie lower at one. Only the nearest neighbours are listed, so longer bonds may be left out.", "The remaining notes are on the crystal's structure and ground state.", "The gap in r²SCAN is typically 20 to 30% too narrow, by our tests."], "caution": "Some of these results are doubtful; see the notes after them.", "values": {"stable_charges": null, "transition_levels": null, "formation_energy_with_fermi_level_at_valence_band_top_eV": null, "formation_energy_with_fermi_level_in_mid_gap_eV": null}, "structure": {"cell": {"a": 12.346, "b": 7.152, "c": 10.892, "beta": 111.61}, "sites": [["Sr", "4c", 0.25, 0.25, 0], ["Sr", "8f", 0.0869, 0.2404, 0.4991], ["Si", "4e", 0, 0.8316, 0.25], ["Si", "8f", 0.1239, 0.4579, 0.2463], ["O", "4e", 0, 0.3686, 0.25], ["O", "8f", 0.0472, 0.0654, 0.8892], ["O", "8f", 0.1067, 0.3105, 0.7482], ["O", "8f", 0.127, 0.4079, 0.105], ["O", "8f", 0.2224, 0.4059, 0.3846]], "relaxed_in": "r²SCAN", "starting_structure": "a measured one from the Crystallography Open Database"}, "ground_state": {"method": "r²SCAN", "program": "our DFT code", "energy_above_hull_meV_per_atom": 0, "magnetic_order": "none"}, "notes_on_the_results": {"notes": ["Charges from +2 to −4 were calculated, in a supercell of 90 atoms whose images lie 10.9 Å apart. There, at one mean-value k-point, away from Γ, VASP relaxed 36 defect structures with PBEsol, and then, with r²SCAN, the best at each charge that the defect held. A relaxation stops, often at its first step in the second functional, once it is predicted to gain under 4 meV more in the first or 8 meV in the second, and that gain is counted. One that runs out of steps may have up to 50 meV left. The size correction (after Kumagai and Oba) uses a static permittivity of 6.4 to 7.6 by axis. Of two sites it is on the one that is lowest at a charge of 0, by 0.10 eV in PBEsol. Its other charges were started only there, and on another site its levels may differ.", "The band edges are HSE06's, by our DFT code, 6.4 eV apart. Aligned by the mean electrostatic potential, HSE06's valence-band top lies 0.80 eV below r²SCAN's, and its conduction-band bottom 0.29 eV above r²SCAN's, whose gap is 5.32 eV with the supercell's settings. Unless it is said below, a deep level stays put while those edges move, so its depth changes by that edge's shift.", "The defect's levels aren't settled, since at a charge of −2 and −4 a run didn't finish or didn't settle.", "The study goes on without counting those runs of the defect, so none of the numbers below is settled. As the Fermi level rises through the gap, the defect's charge goes from +1 to 0, then −1. (+1/0) lies 2.31 eV above the valence-band top and 4.11 eV below the conduction-band bottom. (0/−1) lies 5.16 eV above the valence-band top and 1.26 eV below the conduction-band bottom.", "At a charge of 0, with four unpaired electrons and 94% of the atoms' spin on one Fe, it has 4 O at 1.91 to 2.61 Å, where Sr had 8 O at 2.48 to 2.73 Å (of which 4 O are now 3.15 to 3.85 Å away), and lies 1.1 Å off the site. At a charge of −1, with three unpaired electrons and 97% of the atoms' spin on one Fe, it has 4 O at 1.91 to 2.67 Å, where Sr had 8 O at 2.48 to 2.73 Å (of which 4 O are now 3.41 to 4.02 Å away), and lies 1.4 Å off the site. At a charge of +1, with five unpaired electrons and 86% of the atoms' spin on one Fe, it has 6 O at 1.93 to 2.82 Å, where Sr had 8 O at 2.48 to 2.73 Å (of which 2 O are now 3.46 to 3.60 Å away), and lies 0.7 Å off the site.", "Formation energy, not settled: 1.75 eV with the Fermi level in mid-gap (−0.57 eV at the valence-band top and 0.49 eV at the conduction-band bottom), under the conditions of growth that favour the defect most, with chemical potentials, counted from the elements at 0 K, of 0.00 eV for Fe and −4.42 eV for Sr, in equilibrium with elemental Fe, solid SiO₂ from the Materials Project and solid Fe₃O₄ from the Materials Project. Where the energy is below zero, the defect would form until it had moved the Fermi level.", "At a charge of +1 the defect can capture an electron from the conduction-band bottom, which frees 4.11 eV. Its luminescence isn't settled, since its levels aren't, so these numbers are only for information. The atoms then move, by 7.9 amu^½ Å in mass-weighted distance, and give 1.28 eV to phonons, so the emission peaks at 2.83 eV. Of that relaxation, 0.42 eV is the correction for the cell's size, mostly for the ions' polarisation beyond it. The motion and its forces are only those within the cell. By the forces that set off that motion, the phonons' mean energy is 74 meV, and so the Huang–Rhys factor is 17. That makes the band 0.73 eV wide at half its height in the cold, and 0.77 eV at 300 K. The two states' parabolas cross 1.6 eV up, which is the classical barrier to capture without light. Any error in HSE06's gap passes into these energies.", "At a charge of −2 and −4 at least one starting structure didn't settle, or rearranged the whole cell, and is left out. Where Fe has a partly filled d or f shell, its levels are less sure, since r²SCAN misplaces such a shell."]}, "run_times": {"this_property": ["Our DFT code, r²SCAN single point (30 atoms, 24 k-points): 13 s on 4 vCPUs (AMD EPYC).", "Our DFT code, HSE06 single point with band energies (30 atoms, 15 k-points, bands at 1 k-point): 87 s on 16 vCPUs (AMD EPYC).", "Our DFT code, r²SCAN single point with band energies (30 atoms, 48 k-points, bands at 4 k-points): 8 s on 16 vCPUs (AMD EPYC).", "Our DFT code, r²SCAN DFPT Γ-point phonons, permittivity and Born charges with their ground state (30 atoms, 24 k-points, further k-points of its own for the field's response): 66 s on 16 vCPUs (AMD EPYC).", "pydefect, finite-size charge corrections, 33 runs: 2 to 3 s each on 4 vCPUs, summing to 78 s.", "Its runs, timed or not, include those on the perfect crystal, and any on an element, but not those behind its hull of competing phases."]}}